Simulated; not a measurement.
{"formula": "Rb2CrI2Cl2", "space_group": "Cmce", "property": "effective masses", "method": {"name": "r²SCAN+U+rVV10 without spin–orbit coupling or phonons, as the bare bands' conductivity masses, averaged over each edge's carriers at 300 K", "program": "The DFT code and BoltzTraP2 26.3.1"}, "notes": ["A carrier's mass is the harmonic mean over directions.", "The distance to the next band is the least at one k-point, among the states within 0.1 eV of the edge.", "A density-of-states mass is that of one band with both spins which would hold as many carriers.", "The moments are held in their order, which a real crystal may have lost at 300 K. Another order, even of nearly the same energy, can halve or double a heavy mass.", "These masses can depend strongly on the U, and with the same U two codes differed by a quarter in one of our tests. Real carriers in such a crystal may hop as small polarons, which are left out.", "Coordinates of k are in the reciprocal axes of the conventional cell.", "The remaining notes are on the crystal's structure and ground state.", "In our tests on five chlorides and bromides, the gap in r²SCAN with a U was up to 1.5 eV too narrow.", "r²SCAN+U+rVV10 can choose the wrong magnetic order, or give one to a crystal that really has none."], "caution": "Some of these results are doubtful; see the notes after them.", "structure": {"cell": {"a": 17.417, "b": 7.324, "c": 7.324}, "sites": [["Rb", "8d", 0.3733, 0, 0], ["Cr", "4a", 0, 0, 0], ["I", "8d", 0.162, 0, 0], ["Cl", "8f", 0, 0.2311, 0.2311]], "relaxed_in": "r²SCAN+U+rVV10 (U = 1 eV on Cr)", "starting_structure": "a calculated one from the Materials Project"}, "values": {"electron_mass_mₑ": 3.1, "electron_masses_by_direction_mₑ": {"along c": 2.2, "along a": 3.5, "along b": 4.0}, "electron_density_of_states_mass_mₑ": 4.0, "effective_density_of_conduction_states_at_300_K_per_cm3": 2e+20, "conduction_bottom_at": "near k = (1, 0.34, 0)", "distance_to_the_next_conduction_band_of_its_spin_eV": 0.0, "distance_to_the_conduction_bottom_of_the_other_spin_eV": 2.19, "hole_mass_mₑ": 1.6, "hole_masses_by_direction_mₑ": {"along b": 1.2, "along c": 1.2, "along a": 5.8}, "hole_density_of_states_mass_mₑ": 3.8, "effective_density_of_valence_states_at_300_K_per_cm3": 1.9e+20, "valence_top_at": "near k = (1, 0.34, 0)", "distance_to_the_next_valence_band_of_its_spin_eV": 0.0, "distance_to_the_valence_top_of_the_other_spin_eV": 1.27}, "ground_state": {"method": "r²SCAN+U+rVV10", "program": "dft", "energy_above_hull_meV_per_atom": 0, "magnetic_order": "ferromagnetic", "kind_of_order_is_decided_in_this_method": false}, "notes_on_the_results": {"notes": ["The gap of these bands, 1.39 eV, is well under HSE06's, 2.89, but HSE06 can overstate the gaps of such compounds, so either may be the nearer.", "The remaining notes are on the crystal's structure and ground state.", "Learned potentials relaxed some other structures of this formula and put them higher, and DFT didn't calculate them, so one may still be lower.", "The magnetic order is undecided, since the lowest states are too close to rank with confidence.", "The gap depends on the order: in r²SCAN+U+rVV10 and on the same k-points, another state, with opposed spins and no net moment, has a gap that is 0.09 eV wider."], "on_the_method": {"known_error": "We have no test on magnets or on bands as narrow as its electrons', whose masses depend strongly on the functional and the U, and whose real carriers often hop as small polarons."}}, "run_times": {"this_property": ["r²SCAN+U+rVV10 single point with band energies, 7 runs (14 atoms, 96 k-points, spin-polarised): from 11 s (bands at 2 k-points) to 88 s (bands at 320 k-points) on 16 vCPUs (AMD EPYC), summing to 5.7 min.", "BoltzTraP2, band interpolation and Boltzmann transport (14 atoms, 4 bands, 666 irreducible k-points): 12 s on 4 vCPUs (AMD EPYC).", "Together these used 91 vCPU-minutes."]}}